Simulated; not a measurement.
{"formula": "SrMg3SiN4", "space_group": "I4_1/a", "property": "the band gap in LAK, TASK, mTASK or HLE17, semilocal stand-ins for a hybrid", "method": {"name": "a meta-GGA made for gaps, starting from the crystal as relaxed in r²SCAN", "program": "VASP 6.6.1", "settings": {"functional": "mTASK"}, "run_in": "mTASK", "in_general": "Each meta-GGA is self-consistent on the ground state's structure and magnetic order, without spin–orbit coupling. Against measured gaps, our mean signed errors for s–p semiconductors and for insulators over 4.5 eV were: TASK +0.1 and −0.5 eV, mTASK +0.4 and +0.5, LAK −0.2 and −2.4, HLE17 −0.3 and −1.7, and r²SCAN −0.6 and −2.5. All were low for oxides with empty d shells, and TASK averaged −0.7 in oxides and fluorides. VASP gives the levels, and our own scripts find the band edges. Any check in GPAW calls Libxc through a wrapper of our own for LAK and HLE17, and makes some of its PAW files afresh."}, "structure": {"origin_choice": 2, "cell": {"a": 11.519, "c": 13.543}, "sites": [["Sr", "16f", 0.2393, 0.0113, 0.3248], ["Mg", "16f", 0.0032, 0.3898, 0.8204], ["Mg", "16f", 0.0213, 0.4104, 0.5604], ["Mg", "16f", 0.0264, 0.4044, 0.0621], ["Si", "16f", 0.0358, 0.427, 0.3064], ["N", "16f", 0.0436, 0.096, 0.4171], ["N", "16f", 0.0531, 0.0767, 0.2001], ["N", "16f", 0.0804, 0.0749, 0.6856], ["N", "16f", 0.0934, 0.086, 0.9485]], "relaxed_in": "r²SCAN", "starting_structure": "a measured one from the Crystallography Open Database"}, "values": {"band_gap_in_mTASK_in_eV": 4.48, "excess_of_the_least_direct_gap_over_the_band_gap_in_mTASK_in_eV": 0.33}, "notes_on_the_results": {"notes": ["Band gap in mTASK, by VASP, on the structure that r²SCAN gave: 4.48 eV, indirect, from a point near k = (0.08, 0, 0.92) to Γ. The least direct gap is 4.82 eV, at Γ. Here k is in the reciprocal axes of the conventional cell.", "Band gap in r²SCAN itself, by our DFT code in the ground state: 3.16 eV, indirect, from a point near k = (0, 0, 0.83) to Γ."]}, "run_times": {"this_calculation": ["VASP, mTASK ground state and band-edge search (72 atoms, 16 k-points): 89 min on 16 vCPUs (Intel Xeon)."]}}